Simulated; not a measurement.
{"formula": "TiNiRhPd", "space_group": "Pmmm", "property": "orbital make-up of the electronic states", "method": {"name": "r²SCAN, with Löwdin's projections of the states", "program": "our DFT code", "known_error": "In our tests on 61 crystals, our DFT code and VASP agreed within 0.05 eV on a centre and 1 point on a share nine times in ten, but another choice of orbitals often changes a share by 10 to 60% of itself, and typically moves a centre by 0.1 eV, or by 0.3 for an early metal's d and 0.7 for a metal's p."}, "notes": ["Our DFT code projects the states on free atoms' orbitals, made orthogonal by Löwdin's method, and our own script averages over energy, so counts and shares are approximate.", "A shell's centre is the mean energy of the middle 80% of its filled states, over all its element's atoms, and its marks are the means around their 10% and 90% points. Its count includes its share of the bonds, so a formally empty shell has one too.", "Energies are from the Fermi level, and states are counted down to −12 eV, or −17 for Ti 3d. A shell may have gaps between its marks, so its centre is a mean and needn't be a level. Weight in a distant band can pull a mark far out, and the centre too.", "Densities of states are of both spins, and are converged to about 5%, except beside narrow peaks and in dips. Those at the Fermi level are averaged over about 0.1 eV, so beside a steep edge they take in its tail.", "The rest of the states lies in shells that aren't named, such as most elements' outer s, or in no orbital, as between the atoms. Most metals' empty p shells aren't projected on, so their neighbours' counts and shares take in part of that weight.", "The remaining notes are on the crystal's structure and ground state.", "r²SCAN can give a metal moments that are too large, or that the real one lacks, and can choose the wrong order."], "values": {"filled_shells": {"Ti 3d": {"electrons_per_atom": 2.8, "centre_eV": -2.64, "lower_mark_eV": -5.0, "upper_mark_eV": -0.6}, "Ni 3d": {"electrons_per_atom": 8.8, "centre_eV": -1.88, "lower_mark_eV": -3.9, "upper_mark_eV": -0.7}, "Rh 4d": {"electrons_per_atom": 8.4, "centre_eV": -2.86, "lower_mark_eV": -5.0, "upper_mark_eV": -0.9}, "Pd 4d": {"electrons_per_atom": 9.2, "centre_eV": -3.84, "lower_mark_eV": -5.2, "upper_mark_eV": -1.5}}, "states_at_the_fermi_level_per_eV_per_atom": 0.48, "mean_states_per_eV_per_atom_in_ranges_from_the_fermi_level": {"−1.5 to 0 eV": 1.22, "−0.3 to 0 eV": 0.49, "0 to 0.3 eV": 0.54, "0 to 1.5 eV": 0.84}, "shares_at_the_fermi_level_percent": {"Ni 3d": 38, "Rh 4d": 25, "Pd 4d": 14, "Ti 3d": 12, "the rest": 11}, "states_at_the_fermi_level_per_eV_per_atom_of_its_element": {"Ti 3d": 0.23, "Ni 3d": 0.74, "Rh 4d": 0.48, "Pd 4d": 0.27}}, "structure": {"cell": {"a": 3.649, "b": 3.75, "c": 3.927}, "sites": [["Ti", "1a", 0, 0, 0], ["Ni", "1g", 0, 0.5, 0.5], ["Rh", "1f", 0.5, 0.5, 0], ["Pd", "1d", 0.5, 0, 0.5]], "relaxed_in": "r²SCAN", "starting_structure": "a calculated one from the Alexandria database"}, "ground_state": {"method": "r²SCAN", "program": "our DFT code", "energy_above_hull_meV_per_atom": 26, "magnetic_order": "ferromagnetic"}, "notes_on_the_results": {"notes": ["Within 1.5 eV of the Fermi level the density of states, per eV and atom and averaged over about 0.1 eV, is highest (1.88) at +1.35 eV. Within 1.5 eV of the Fermi level it is lowest (0.13) at +0.60 eV."]}, "run_times": {"this_property": ["Our DFT code, r²SCAN single point with density of states (4 atoms, 900 k-points, 5,508-point k-mesh for the density of states, spin-polarised): 30 s on 16 vCPUs (AMD EPYC)."]}}